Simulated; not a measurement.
{"formula": "LaCoSn", "space_group": "C2/m", "property": "relaxed structure and formation energy", "method": {"name": "r²SCAN", "program": "dft", "known_error": "On magnetic metals in our tests, it missed measured formation enthalpies by 0.08 eV per atom and volumes by 2% on average. Its competing phases and elements may have used any of our builds. Put on one zero, their energies agreed within 0.13 meV per atom in nine of ten, but about one magnetic run in fifty ended in another state."}, "notes": ["A learned potential took the relaxation's first steps, and DFT finished it. No distortion of lower symmetry was looked for, except any that an order of spins or orbitals brings, so the crystal may be unstable against one.", "The values with spin–orbit coupling rest on a further run, with no atom moved and the spins started along c. All the others leave it out.", "The hull is built from a list of measured and predicted phases of these elements, in the same method. Most of those were relaxed by a learned potential and then loosely by DFT, which in a few left the potential's cell as it was.", "In our tests the cohesive energies of 22 transition metals missed by 0.4 eV per atom on average, and a compound carries its elements' errors in proportion.", "The states at the Fermi level are averaged over about 0.1 eV.", "The formation energy is relative to double hcp La, ferromagnetic fcc Co (lower in r²SCAN than its usual form) and grey Sn.", "r²SCAN puts the magnetic metals Cr, Fe and Co too low in energy beside many of their compounds, so one that has been made can seem unstable, most of all where that element is among its competing phases. In our tests, the formation energies of CoSb, Co₂P, Zr₂Co, HfCo₂, FeGe, FeSi and Cr₃Si lay about 0.1 to 0.2 eV per atom above measured ones, but those of Pt's alloys with Cr or Fe (CrPt₃, FePt, FePt₃ and Fe₃Pt) lay about as far below. r²SCAN puts grey tin, the reference for Sn, about 0.1 eV per atom too far below white tin, the metal (against the real difference in Mehl et al., arXiv:2010.07168). So a metal's formation energy can be about 0.1 eV too high for each Sn atom, as our fit to measured intermetallics also finds, with a wide scatter. That changes its energy above the hull only where elemental Sn is a competing phase.", "r²SCAN can give a metal moments that are too large, or that the real one lacks, and can choose the wrong order."], "structure": {"cell": {"a": 11.822, "b": 4.451, "c": 5.34, "beta": 93.51}, "sites": [["La", "4i", 0.1183, 0, 0.3053], ["Co", "4i", 0.207, 0, 0.9143], ["Sn", "4i", 0.3982, 0, 0.1922]], "relaxed_in": "r²SCAN", "before_relaxation": {"source": "a calculated one from the Alexandria database", "space_group": "C2/m", "cell": {"a": 11.824, "b": 4.588, "c": 5.139, "beta": 101.61}, "sites": [["La", "4i", 0.1287, 0, 0.3169], ["Co", "4i", 0.1959, 0, 0.8665], ["Sn", "4i", 0.4049, 0, 0.1894]]}}, "values": {"formation_energy_eV_per_atom": -0.442, "energy_above_hull_meV_per_atom": 170, "cohesive_energy_eV_per_atom": 4.42, "band_gap_eV": 0.0, "states_at_fermi_level_per_eV_per_atom": 0.46, "unenhanced_sommerfeld_coefficient_mJ_per_K2_per_mol_of_atoms": 1.09, "density_g_per_cm3": 7.5, "volume_Å3_per_atom": 23.38, "magnetic_order": "antiferromagnetic", "kind_of_order_is_decided_in_this_method": true, "net_moment_μB_per_formula_unit": 0.0, "formation_energy_with_spin_orbit_eV_per_atom": -0.443, "band_gap_with_spin_orbit_eV": 0.0, "states_at_fermi_level_with_spin_orbit_per_eV_per_atom": 0.47, "dimensions_of_bonding": 3, "is_polar": false, "nearest_neighbours_Å": {"La–Co": 2.39, "Co–Sn": 2.6}, "neighbours": {"La": "4 Co (1 at 2.39, 2 at 3.30 and 1 at 3.36 Å), 7 Sn at 3.40 to 3.50 Å and 1 La at 3.59 Å", "Co": "4 La (1 at 2.39, 2 at 3.30 and 1 at 3.36 Å), 2 Co at 2.59 Å and 3 Sn (2 at 2.60 and 1 at 2.63 Å)", "Sn": "3 Co (2 at 2.60 and 1 at 2.63 Å), 1 Sn at 3.26 Å and 7 La at 3.40 to 3.50 Å"}, "lowest_mixture_of_other_formulas": [{"formula": "LaSn", "space_group": "Cmcm", "share_of_atoms": 0.667, "formation_energy_eV_per_atom": -0.919, "structure_is_from": "the Materials Project"}, {"formula": "Co", "share_of_atoms": 0.333}], "energy_above_that_mixture_meV_per_atom": 170}, "notes_on_the_results": {"notes": ["Another structure of this formula, one built by analogy in space group P4/nmm, lies 73 meV per atom below the crystal. That structure has a formation energy of −0.515 eV per atom and 24.9 Å³ per atom, and is listed with 6 atoms in its primitive cell. On its own mesh of k-points, that structure's gap is zero in r²SCAN."]}, "run_times": {"relaxation_and_ground_state": ["The learned potential PET-OMat, first guess at the structure, which DFT may not use (6 atoms): 7 s on 4 vCPUs (AMD EPYC).", "r²SCAN single point, 16 runs (6 atoms): from 10 s (72 k-points, spin-polarised) to 31 s (720 k-points) on 4 vCPUs (AMD EPYC), summing to 5.0 min.", "r²SCAN single point, 23 runs: from 9 s (12 atoms, 120 k-points, spin-polarised, light settings) to 42 s (6 atoms, 720 k-points, spin-polarised) on 16 vCPUs (AMD EPYC), summing to 6.0 min.", "r²SCAN relaxation, 5 runs: from 15 s (12 atoms, 160 k-points, spin-polarised, 2 steps) to 59 s (12 atoms, 160 k-points, spin-polarised, 12 steps) on 16 vCPUs (AMD EPYC), summing to 2.7 min.", "r²SCAN single point with band energies (12 atoms, 384 k-points, bands at 236 k-points, spin-polarised): 50 s on 16 vCPUs (AMD EPYC).", "r²SCAN single point with density of states (12 atoms, 96 k-points, 768-point k-mesh for the density of states, spin-polarised): 33 s on 16 vCPUs (AMD EPYC).", "r²SCAN+SOC single point with density of states (12 atoms, 96 k-points, 768-point k-mesh for the density of states): 2.4 min on 16 vCPUs (AMD EPYC).", "Together these used 3.7 vCPU-hours."]}}